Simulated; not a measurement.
{"formula": "CaZnOS", "space_group": "P6_3mc", "property": "the gap in a hybrid that is tuned to an exact condition in this crystal", "method": {"name": "an optimally tuned hybrid, starting from the crystal as relaxed in r²SCAN", "program": "Our DFT code; Quantum ESPRESSO 7.5 and the patched development version 8.0dev_s227 for the tuning; Wannier90 4.0.3", "run_in": "an optimally tuned hybrid with spin–orbit coupling", "in_general": "It is a PBE-based variant of Wing et al.'s hybrid (arXiv:2012.03278). Exact exchange has a share 1/ε∞ at long range. At short range it is tuned until removing an electron from a valence Wannier function costs its level's depth. Elements beyond Ni bring spin–orbit coupling. On 16 simple solids' measured cells, ours missed measured gaps by 0.13 eV on average, 0.4 at worst, allowing for omitted zero-point motion. Quantum ESPRESSO gives the energies, Wannier90 the function, pydefect the images' term and our DFT code the bands. Our own scripts find the share and the function's level and spread, and take spin–orbit coupling and off-mesh edges from a simpler hybrid.", "caveats": ["With r²SCAN's permittivity in place of a hybrid's, this version's gaps lay 0.1 eV under the published method's on average in 16 solids, and 0.3 eV under at most."]}, "notes": ["The crystal as relaxed in r²SCAN was calculated, with no atom moved, in a hybrid based on PBE whose share of exact exchange changes smoothly with the distance between electrons, from one value to another, and is half-way at 1.3 Å. That distance, set by a range parameter of 0.2 per bohr, is held fixed. Quantum ESPRESSO and Wannier90 tuned the share, and our DFT code gave the bands."], "structure": {"cell": {"a": 3.75, "c": 11.333}, "sites": [["Ca", "2b", "1/3", "2/3", 0], ["Zn", "2a", 0, 0, 0.229], ["O", "2a", 0, 0, 0.0616], ["S", "2b", "1/3", "2/3", 0.3107]], "relaxed_in": "r²SCAN", "starting_structure": "a calculated one from the Materials Project"}, "values": {"band_gap_by_the_optimally_tuned_hybrid_in_eV": 4.92, "excess_of_the_least_direct_gap_over_the_band_gap_by_the_optimally_tuned_hybrid_in_eV": 0, "tuned_share_of_exact_exchange_at_short_range_in_%": 33.8, "spread_of_the_Wannier_function_that_it's_tuned_on_in_Å²": 2.15}, "notes_on_the_results": {"notes": ["At long range the share is 22.5%, the inverse of the electronic permittivity, which by perturbation theory in r²SCAN is 4.44, the mean of the principal values 4.03, 4.64 and 4.64.", "The share at short range was tuned on a Wannier function of the topmost isolated valence bands (6 per formula unit). Of the functions nearest to S, which make up 86% of the levels near the valence top, it had the highest mean level in a first trial. Its centre is at S, and its spread is 2.15 Å².", "In exact theory, taking an electron out of the highest filled level costs just that level's depth. A solid's bands are too spread out to show whether a hybrid obeys this, so it is asked of the function. In a cell of 56 atoms, with 0.46 eV added for the hole's periodic images, taking the electron out cost 0.09 eV more than the depth at a share of 29%, and 0.02 eV more than the depth at a share of 33%. A straight line through those gives the tuned share, 33.8%. An error of a tenth in the images' term would move that by 2.4 points.", "Band gap in the tuned hybrid, with spin–orbit coupling: 4.92 eV, direct, at Γ. Without the coupling the band gap is 4.94 eV."]}, "run_times": {"this_calculation": ["Our DFT code, r²SCAN DFPT permittivity and Born charges with their ground state (8 atoms, 72 k-points, further k-points of its own for the field's response): 20 s on 4 vCPUs (AMD EPYC).", "pydefect, image-charge correction: 3 s on 4 vCPUs (Intel Xeon).", "Our DFT code, PBE-based global hybrid single point (8 atoms, 50 k-points): 7 s on 16 vCPUs (AMD EPYC).", "Our DFT code, range-separated hybrid single point (8 atoms, 50 k-points): 13 s on 16 vCPUs (Intel Xeon).", "Our DFT code, r²SCAN+SOC single point with band energies (8 atoms, 54 k-points, with a search for the band edges over many further k-points): 9 s on 16 vCPUs (Intel Xeon).", "Our DFT code, PBE-based global hybrid+SOC single point (8 atoms, 50 k-points): 61 s on 16 vCPUs (Intel Xeon)."]}}